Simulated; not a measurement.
{"formula": "Hf2AsP", "space_group": "P6_3/mmc", "property": "orbital make-up of the electronic states", "method": {"name": "r²SCAN, with Löwdin's projections of the states", "program": "our DFT code", "known_error": "In our tests on 61 crystals, our DFT code and VASP agreed within 0.05 eV on a centre and 1 point on a share nine times in ten, but another choice of orbitals often changes a share by 10 to 60% of itself, and typically moves a centre by 0.1 eV, or by 0.3 for an early metal's d and 0.7 for a metal's p."}, "notes": ["Our DFT code projects the states on free atoms' orbitals, made orthogonal by Löwdin's method, and our own script averages over energy, so counts and shares are approximate.", "A shell's centre is the mean energy of the middle 80% of its filled states, over all its element's atoms, and its marks are the means around their 10% and 90% points. Its count includes its share of the bonds, so a formally empty shell has one too.", "Energies are from the Fermi level, and states are counted down to −17 eV. A shell may have gaps between its marks, so its centre is a mean and needn't be a level. Weight in a distant band can pull a mark far out, and the centre too.", "Densities of states are of both spins, and are converged to about 5%, except beside narrow peaks and in dips. Those at the Fermi level are averaged over about 0.1 eV, so beside a steep edge they take in its tail.", "The rest of the states lies in shells that aren't named, such as most elements' outer s, or in no orbital, as between the atoms. Most metals' empty p shells aren't projected on, so their neighbours' counts and shares take in part of that weight.", "These states are calculated without spin–orbit coupling, which would split Hf 5d."], "structure": {"cell": {"a": 3.716, "c": 12.517}, "sites": [["Hf", "4f", "1/3", "2/3", 0.6118], ["As", "2c", "1/3", "2/3", 0.25], ["P", "2a", 0, 0, 0]], "relaxed_in": "r²SCAN", "starting_structure": "a calculated one from the Alexandria database"}, "values": {"filled_shells": {"Hf 5d": {"electrons_per_atom": 3.1, "centre_eV": null, "lower_mark_eV": null, "upper_mark_eV": -0.7}, "As 4s": {"electrons_per_atom": 1.5, "centre_eV": -11.67, "lower_mark_eV": -12.7, "upper_mark_eV": -9.8}, "As 4p": {"electrons_per_atom": 3.8, "centre_eV": -3.66, "lower_mark_eV": -5.8, "upper_mark_eV": -2.0}, "P 3p": {"electrons_per_atom": 3.7, "centre_eV": -4.65, "lower_mark_eV": -6.4, "upper_mark_eV": -3.1}}, "states_at_the_fermi_level_per_eV_per_atom": 0.23, "mean_states_per_eV_per_atom_in_ranges_from_the_fermi_level": {"−1.5 to 0 eV": 0.31, "−0.3 to 0 eV": 0.21, "0 to 0.3 eV": 0.24, "0 to 1.5 eV": 0.39}, "shares_at_the_fermi_level_percent": {"Hf 5d": 86, "As 4p": 4, "P 3p": 3, "As 4s": 1, "the rest": 6}, "states_at_the_fermi_level_per_eV_per_atom_of_its_element": {"Hf 5d": 0.4, "As 4s": 0.005, "As 4p": 0.039, "P 3p": 0.029}}, "ground_state": {"method": "r²SCAN", "program": "our DFT code", "energy_above_hull_meV_per_atom": 0, "magnetic_order": "none"}, "notes_on_the_results": {"notes": ["Part of Hf 5d lies far down, among the s bands, which pull its lower mark down to −9.4 eV, and can pull its centre too, which comes out at −3.57 eV, so neither is given as a value.", "Within 1.5 eV of the Fermi level the density of states, per eV and atom and averaged over about 0.1 eV, is highest (0.73) at the upper end of that range. Within 1.5 eV of the Fermi level it is lowest (0.20) at −0.15 eV."]}, "run_times": {"this_property": ["Our DFT code, r²SCAN single point with density of states (8 atoms, 363 k-points, 2,400-point k-mesh for the density of states): 44 s on 4 vCPUs (AMD EPYC)."]}}